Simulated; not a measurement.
{"formula": "ZrNi5Si2", "space_group": "Immm", "property": "Bader charges", "method": {"name": "r²SCAN, with Bader's analysis of the density", "program": "our DFT code", "known_error": "In our tests on over 100 crystals, our DFT code's and VASP's mean charges of an element differed by 0.01 e in the median, and by about 0.3 e at most, in perchlorates, where our DFT code's match a calculation with all the electrons."}, "notes": ["Sites are numbered by element in the order of the structure's list, and are given only where an element's atoms differ by 0.05 e or more.", "A Bader charge is not an oxidation state: in a salt it's usually smaller, and in an alloy it also counts how the atoms share the space.", "Our own script averages the atoms' charges, and gives any maximum of the density on a bond between two like atoms of a non-metal or metalloid to those atoms.", "Electrons between the atoms, as in an electride, count as an atom's unless the density has a maximum there."], "values": {"mean_charges_e": {"Zr": 1.72, "Ni": -0.44, "Si": 0.23}, "charges_of_unlike_sites_e": {"Ni1": -0.35, "Ni2": -0.46}, "mean_basin_volumes_Å3": {"Zr": 13.8, "Ni": 12.5, "Si": 11.7}}, "structure": {"cell": {"a": 3.464, "b": 6.51, "c": 8.832}, "sites": [["Zr", "2a", 0, 0, 0], ["Ni", "2d", 0.5, 0, 0.5], ["Ni", "8l", 0, 0.1909, 0.3548], ["Si", "4j", 0.5, 0, 0.2494]], "relaxed_in": "r²SCAN", "starting_structure": "a calculated one from the Alexandria database"}, "ground_state": {"method": "r²SCAN", "program": "our DFT code", "energy_above_hull_meV_per_atom": 104, "magnetic_order": "none"}, "run_times": {"this_property": ["Our DFT code, r²SCAN single point with Bader charges (8 atoms, 864 k-points): 76 s on 4 vCPUs (Intel Xeon)."]}}